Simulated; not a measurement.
{"formula": "Cs2(PF6)F2", "space_group": "C2/m", "property": "effective masses", "method": {"name": "r²SCAN without spin–orbit coupling or phonons, as the bare bands' conductivity masses, averaged over each edge's carriers at 300 K", "program": "The DFT code and BoltzTraP2 26.3.1"}, "notes": ["A carrier's mass is the harmonic mean over directions.", "The distance to the next band is the least at one k-point, among the states within 0.1 eV of the edge.", "A density-of-states mass is that of one band with both spins which would hold as many carriers.", "The moments are held in their order, which a real crystal may have lost at 300 K. Another order, even of nearly the same energy, can halve or double a heavy mass.", "Values are capped at 50 mₑ. A heavier mass is only rough, and the interpolation's noise can make it far too light.", "Coordinates of k are in the reciprocal axes of the conventional cell.", "The remaining notes are on the crystal's structure and ground state.", "Where the moments lie on non-metals, the gap in r²SCAN can be far narrower than a hybrid functional's.", "r²SCAN can choose the wrong magnetic order, or give one to a crystal that really has none."], "caution": "Some of these results are doubtful; see the notes after them.", "values": {"electron_mass_mₑ": "over 50", "electron_masses_by_direction_mₑ": {"along c": "over 50", "normal to the bc plane": "over 50", "along b": "over 50"}, "electron_density_of_states_mass_mₑ": 20, "effective_density_of_conduction_states_at_300_K_per_cm3": 2.3e+21, "conduction_bottom_at": "zone-boundary point k = (0.5, 0.5, 0)", "distance_to_the_next_conduction_band_of_its_spin_eV": 4.52, "distance_to_the_conduction_bottom_of_the_other_spin_eV": 4.5, "hole_mass_mₑ": "over 50", "hole_masses_by_direction_mₑ": {"along c": "over 50", "along b": "over 50", "normal to the bc plane": "over 50"}, "hole_density_of_states_mass_mₑ": 24, "effective_density_of_valence_states_at_300_K_per_cm3": 2.9e+21, "valence_top_at": "Γ", "distance_to_the_next_valence_band_of_its_spin_eV": 0.14, "distance_to_the_valence_top_of_the_other_spin_eV": 0.39}, "structure": {"cell": {"a": 11.524, "b": 8.286, "c": 5.325, "beta": 112.94}, "sites": [["Cs", "4i", 0.3177, 0, 0.7157], ["P", "2a", 0, 0, 0], ["F", "4i", 0.071, 0, 0.794], ["F", "4i", 0.4332, 0, 0.3147], ["F", "8j", 0.0958, 0.1384, 0.182]], "relaxed_in": "r²SCAN", "starting_structure": "a calculated one from the Alexandria database"}, "ground_state": {"method": "r²SCAN", "program": "dft", "energy_above_hull_meV_per_atom": 48, "magnetic_order": "ferromagnetic", "kind_of_order_is_decided_in_this_method": false}, "notes_on_the_results": {"notes": ["Electrons, whose edge lies at the zone-boundary point k = (0.5, 0.5, 0): 60 mₑ along c, 2200 normal to the bc plane and 17000 along b, with a harmonic mean of 170. Their density-of-states mass, that of one band with both spins which would hold as many carriers as all their valleys do, is 20.4 mₑ. At the edge's own wavevector, the next band of its spin lies 5.86 eV higher. Among the states within 0.1 eV of the edge, that vertical distance falls to about 4.52 eV. The other spin's edge lies about 4.50 eV higher.", "The valence band comes within 0.02 eV of its top at the zone-boundary point k = (0.5, 0.5, 0) too.", "Holes, whose edge lies at Γ: 120 mₑ along c, 5900 along b and 46000 normal to the bc plane, with a harmonic mean of 360. Their band comes within 0.02 eV of that edge at the zone-boundary point k = (0.5, 0.5, 0), where the gap counts as direct. Their density-of-states mass, that of one band with both spins which would hold as many carriers as all their valleys do, is 23.6 mₑ. At the edge's own wavevector, the next band of its spin lies 0.14 eV lower. Among the states within 0.1 eV of the edge, that vertical distance is no smaller. The other spin's edge lies about 0.39 eV lower.", "The gap of these bands, 2.45 eV, is well under HSE06's, 4.39, so their edges may be other states than the real ones, or have other shapes.", "The remaining notes are on the crystal's structure and ground state.", "The magnetic order is undecided, since the lowest states are too close to rank with confidence."], "on_the_method": {"known_error": "We have no test on magnets or on bands as narrow as its electrons' and holes', whose masses depend strongly on the functional, and whose real carriers often hop as small polarons."}}, "run_times": {"this_property": ["r²SCAN single point with band energies, 5 runs (11 atoms, 180 k-points, spin-polarised): from 10 s (bands at 1 k-point) to 46 s (bands at 320 k-points) on 16 vCPUs (Intel Xeon), summing to 2.2 min.", "BoltzTraP2, band interpolation and Boltzmann transport (11 atoms, 5 bands, 78 irreducible k-points): 6 s on 4 vCPUs (AMD EPYC).", "Together these used 36 vCPU-minutes."]}}